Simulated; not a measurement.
{"formula": "Na2Li(NH2)3", "space_group": "P4_2/m", "property": "point defect", "of": {"defect": "Mg on Na's site", "site": ["Na", "2f", 0.5, 0.5, 0.25]}, "method": {"name": "DD-RSH-CAM supercell at one k-point, with the atoms held where r²SCAN left them after a search in PBEsol, and corrected for its size", "program": "VASP 6.6.1, with our DFT code for the band gap and the permittivities, and pydefect 0.10.1 for the correction", "known_error": "Seventeen donors' levels were 0.19 eV from measured ones on average, but the six deeper than 0.1 eV were 0.4 off and the worst 1.7."}, "notes": ["Charges from +1 to −1 were calculated, in a supercell of 96 atoms whose images lie 8.8 Å apart. There, at one mean-value k-point, away from Γ, VASP relaxed twelve defect structures with PBEsol, and then, with r²SCAN, the best at each charge that the defect held. A relaxation stops, often at its first step in the second functional, once it is predicted to gain under 4 meV more in the first or 8 meV in the second, and that gain is counted. One that runs out of steps may have up to 50 meV left. The size correction (after Kumagai and Oba) uses a static permittivity of 14.7 to 16.1 by axis. Of three sites it is on the one that is lowest at a charge of +1, by 0.28 and 0.46 eV in PBEsol. Its other charges were started only there, and on another site its levels may differ.", "The remaining notes are on the crystal's structure and ground state.", "The gap in r²SCAN is typically 20 to 30% too narrow, by our tests."], "caution": "Some of these results are doubtful; see the notes after them.", "structure": {"cell": {"a": 6.2, "c": 10.866}, "sites": [["Na", "2a", 0, 0, 0], ["Na", "2f", 0.5, 0.5, 0.25], ["Na", "4i", 0, 0.5, 0.1425], ["Li", "4j", 0.3578, 0.3473, 0], ["N", "4j", 0.2742, 0.6607, 0], ["N", "8k", 0.2015, 0.7236, 0.3389], ["H", "8k", 0.0557, 0.6554, 0.3586], ["H", "8k", 0.1652, 0.1627, 0.2266], ["H", "8k", 0.2432, 0.3082, 0.4263]], "relaxed_in": "r²SCAN", "starting_structure": "a calculated one from the Materials Project"}, "values": {"stable_charges": null, "transition_levels": null}, "ground_state": {"method": "r²SCAN", "program": "our DFT code", "energy_above_hull_meV_per_atom": 0, "magnetic_order": "none"}, "notes_on_the_results": {"notes": ["VASP then ran DD-RSH-CAM on two of the defect's structures and on the perfect cell, with the atoms held. Those are the states that were stable in r²SCAN or might become so, and the hybrid hasn't tested any other charge. The valence-band top is the perfect cell's highest level, moved by r²SCAN's step from its k-point to the true top, and the gap of 6.2 eV is DD-RSH-CAM's by our DFT code. DD-RSH-CAM's share of exact exchange falls from 100% at short range to 38% at long range, which is the inverse of the crystal's electronic permittivity, and is half way between at 0.4 Å.", "Its levels in DD-RSH-CAM aren't settled, since at a charge of 0 a carrier has a wide orbital, which in so small a cell gains up to 0.7 eV too much by exchange with itself.", "Counting from the valence-band top, the study from r²SCAN's energies, in HSE06's gap of 4.0 eV, has (+1/0) shallow, about 0.026 eV from the conduction-band bottom by a hydrogen-like model.", "These further numbers aren't settled. By DD-RSH-CAM's own states, at +1 and 0, (+1/0) lies 0.49 eV below the conduction-band bottom. The energy of so spread an electron depends on the cell. At its one k-point, the perfect crystal's lowest empty level lies 0.63 eV above the conduction-band bottom, and the electron gains up to 0.70 eV by exchange with itself."]}, "run_times": {"this_property": ["Our DFT code, r²SCAN DFPT permittivity and Born charges with their ground state (48 atoms, 36 k-points, further k-points of its own for the field's response): 22 s on 16 vCPUs (Intel Xeon).", "Our DFT code, RPA@r²SCAN dielectric matrix at one q-point with its ground state (48 atoms, 2 k-points, 1,742 empty bands, 150 eV screening cutoff): 1.9 min on 16 vCPUs (Intel Xeon).", "Our DFT code, DD-RSH-CAM single point (48 atoms, 18 k-points): 97 s on 16 vCPUs (Intel Xeon).", "Our DFT code, DD-RSH-CAM's screened stand-in single point with band energies (48 atoms, 18 k-points, bands at 1 k-point): 1.8 min on 16 vCPUs (Intel Xeon).", "Our DFT code, r²SCAN single point (48 atoms, 36 k-points): 14 s on 4 vCPUs (Intel Xeon).", "Our DFT code, HSE06 single point with band energies (48 atoms, 18 k-points, bands at 1 k-point): 89 s on 16 vCPUs (Intel Xeon).", "Our DFT code, r²SCAN single point with band energies (48 atoms, 75 k-points, bands at 4 k-points): 7 s on 16 vCPUs (Intel Xeon).", "Our DFT code, r²SCAN DFPT Γ-point phonons, permittivity and Born charges with their ground state (48 atoms, 36 k-points, further k-points of its own for the field's response): 76 s on 16 vCPUs (AMD EPYC).", "pydefect, finite-size charge corrections, 12 runs: 2 s each on 4 vCPUs, summing to 24 s.", "Its runs, timed or not, include those on the perfect crystal, and the semilocal search for the defect's structures."]}}